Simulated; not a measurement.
{"material": "amorphous SiO₂/largely crystalline HfO₂ with an oxide layer of 75% Nd and 25% Mo", "family": "dipole layers between amorphous silica and largely crystalline hafnia", "design": {"dopant": "Nd", "codopant": "Mo", "share": 25}, "added_cations_1e14_per_cm2": {"Mo": 1.81, "Nd": 5.44}, "method": "Learned potentials made this structure. NEP89 quenched the two films, and PET-MAD relaxed them, and then, with every mass set to 25 u, melted the middle of the stack at 5000 K, held it at 3200 K for 4.5 ps, cooled it to 1400 K in 9 ps and then to 100 K, and relaxed it. r²SCAN in our DFT code at 500 eV (PAW, Γ point, dipole correction) then relaxed it for up to 12 steps, towards 0.12 eV/Å. Atoms tagged 0 stayed where the potentials put them, and those tagged 2 moved as one body. The undoped stacks' and crystalline oxides' values were calculated beforehand in our DFT code, with the same PAW files. A threshold shift is the vacuum step of a blank, which is the same stack with a layer of HfO₂, less this stack's. The learned potential is poor for open 4f shells, so it melted La in place of Nd, and only the DFT relaxation tells the two apart. There Nd is trivalent, with its 4f electrons held in the core, so their levels are left out of the gap.", "check_against_measurements": "This method missed its check: for six elements, differences between mean shifts were 0.32 V off, where 0.25 was allowed and predicting no change gives 0.44. That supports a large change's direction, and not its size. The other quantities are unchecked. No measured shift was compared for Mo. No measured shift was compared for Nd.", "limits": "There is no silicon channel, gate metal or fixed charge, and the layer was put at the interface by hand. The potentials have no explicit long-range electrostatics. PET-MAD's energies favour large dipoles more than r²SCAN's do, so it probably exaggerates differences between layers. The slab's free faces can set its gap. The melt's height is fixed by an assumed volume for each oxide, which the added thickness mostly repeats.", "note": "This is one small glass. Its step scatters from glass to glass by 0.6 to 1.2 V, depending on the layer, so only the mean of many is a prediction. A state's shares are as our DFT code divides it among the atoms, and another division would give other shares.", "caution": "Some of these results are doubtful; see the notes after them.", "zero_of_the_shifts": "The blank only adds HfO₂ to HfO₂, which should shift nothing, yet its vacuum step lies 0.26 ± 0.05 V from that of the stack with no layer, for an unknown cause. So the zero of these shifts is unsure by about that much, and those from the blank were mostly more negative than the measured ones.", "threshold_shift_of_all_cells_V": {"mean": -0.444, "standard_error": 0.076, "cells": 126, "mean_from_the_stack_with_no_layer": -0.181}, "r2SCAN": {"vacuum_step_hafnia_less_silica_eV": -0.958, "slab_gap_eV": 3.087, "highest_filled_state_shares": {"Si": 0.0, "O": 0.94, "Hf": 0.04, "Nd": 0.01, "Mo": 0.0}, "lowest_empty_state_shares": {"Si": 0.0, "O": 0.4, "Hf": 0.03, "Nd": 0.03, "Mo": 0.55}, "threshold_shift_V": -0.585, "largest_force_left_eV_per_angstrom": 0.274, "dopants": {"Mo": {"effective_coordination_number": 3.94, "oxygen_bond_angstrom": 1.77, "share_of_its_oxygens_on_Si": 0.0, "share_of_its_oxygens_on_Hf": 0.38}, "Nd": {"effective_coordination_number": 5.91, "oxygen_bond_angstrom": 2.405, "share_of_its_oxygens_on_Si": 0.12, "share_of_its_oxygens_on_Hf": 0.72}}, "Si_O_Si_bridges": 46, "oxygens_on_one_Si": 4, "O_O_bonds": 0}, "structure_from_the_learned_potentials": {"cell_angstrom": [10.5, 10.5, 30.0], "elements": "Si O Si Si Si O O O O Si O O Si O O O O O Si O O Si O O Si Si O Si O Si O O O O Si O O Si O Si O O O Si Si O Si Si Si O Si O O O Si O O O O O O O O Si O O O O O Si O O Hf O Hf O O O O O O Hf O O O Hf Hf O Hf O O Hf Hf Hf O O Hf O Hf O O Hf Hf Hf O Hf O O O Hf O O Hf Hf Hf O O O O O O Hf O O Hf O O O O O O O O O O Hf O O Hf Hf O O O O O Nd O O O O Nd O O Nd O Mo O Nd O Mo O O O O Nd Nd O", "tags": "00001001110001000001110011011001110110111000011011000011100110111100100022121212221221212222211121112112212222112212212112211122222111111211111111111111111111111111111", "positions_angstrom": [[8.664, 9.329, 6.43], [10.185, 8.838, 6.37], [7.684, 6.596, 6.284], [7.259, 2.282, 8.709], [8.859, 7.218, 10.966], [2.057, 10.131, 6.352], [5.978, 1.662, 7.916], [3.093, 2.585, 17.516], [4.09, 7.364, 12.182], [2.796, 2.371, 9.294], [9.453, 3.037, 5.437], [3.985, 9.291, 7.827], [4.941, 5.082, 6.457], [9.954, 10.093, 9.974], [10.035, 4.465, 7.686], [1.264, 8.725, 8.415], [8.048, 9.364, 7.95], [1.68, 3.224, 8.483], [7.469, 8.053, 8.75], [5.94, 9.088, 12.96], [3.615, 7.24, 9.615], [2.14, 10.184, 13.802], [6.226, 5.941, 5.94], [8.746, 0.332, 5.82], [5.292, 4.365, 9.371], [3.979, 6.34, 10.904], [8.416, 2.32, 7.594], [9.083, 0.736, 10.814], [4.16, 3.221, 9.536], [5.539, 1.998, 6.37], [4.389, 0.881, 6.1], [1.03, 6.298, 12.548], [9.966, 7.414, 9.768], [7.874, 1.372, 9.896], [3.386, 0.126, 7.141], [2.29, 1.906, 10.757], [0.587, 4.927, 10.174], [2.026, 5.938, 6.304], [8.425, 0.277, 12.182], [4.571, 8.969, 12.13], [6.767, 3.706, 9.307], [6.88, 1.986, 5.447], [7.811, 8.13, 5.682], [4.512, 8.522, 9.128], [0.859, 4.606, 8.6], [10.195, 1.891, 11.146], [1.124, 2.047, 11.88], [1.22, 8.806, 6.794], [1.344, 4.994, 11.608], [2.918, 5.198, 11.287], [9.922, 4.499, 6.057], [8.8, 5.603, 5.661], [1.813, 5.718, 7.905], [5.887, 7.891, 8.609], [0.665, 7.9, 12.419], [1.155, 3.608, 12.418], [5.32, 5.426, 10.636], [4.932, 5.23, 8.06], [3.539, 5.602, 5.838], [1.318, 8.561, 11.07], [9.532, 7.894, 12.303], [0.9, 5.006, 5.54], [4.687, 9.372, 10.536], [0.375, 8.774, 9.751], [7.656, 8.116, 10.355], [8.365, 5.732, 11.242], [4.967, 3.49, 6.146], [1.839, 7.519, 6.051], [1.251, 8.775, 13.62], [8.409, 1.913, 6.023], [7.998, 6.759, 7.898], [3.024, 1.074, 8.384], [6.216, 5.266, 23.038], [7.328, 3.517, 22.747], [7.387, 1.935, 19.049], [10.049, 0.014, 22.55], [8.477, 6.824, 19.062], [7.658, 1.768, 24.561], [7.759, 3.864, 16.126], [4.85, 1.764, 24.513], [10.048, 3.51, 22.545], [3.552, 0.014, 24.136], [7.671, 9.836, 14.95], [2.08, 0.013, 22.744], [7.329, 0.019, 22.748], [10.014, 7.191, 20.401], [0.964, 1.764, 23.026], [8.425, 3.809, 19.293], [0.966, 8.764, 23.029], [2.408, 8.765, 24.559], [2.407, 1.766, 24.552], [8.804, 3.514, 24.134], [0.966, 5.263, 23.027], [10.037, 3.369, 20.346], [0.864, 1.65, 20.895], [10.199, 2.681, 15.467], [6.217, 8.768, 23.036], [6.355, 0.047, 19.053], [9.482, 7.455, 17.173], [0.324, 5.304, 20.757], [4.8, 0.017, 22.553], [4.601, 6.882, 20.346], [2.098, 1.605, 19.103], [8.803, 0.016, 24.136], [7.66, 5.265, 24.563], [4.813, 0.196, 20.371], [10.102, 1.765, 24.506], [4.85, 5.265, 24.512], [2.078, 7.014, 22.745], [6.214, 1.767, 23.036], [8.876, 1.52, 20.363], [5.987, 5.263, 20.904], [3.552, 7.013, 24.137], [3.55, 3.514, 24.136], [10.148, 10.438, 20.409], [10.047, 7.013, 22.546], [4.85, 8.764, 24.509], [0.888, 3.286, 18.894], [2.407, 5.264, 24.558], [5.259, 1.924, 15.511], [6.068, 1.797, 20.928], [8.806, 7.014, 24.137], [7.66, 8.77, 24.563], [3.549, 1.979, 20.46], [4.858, 3.567, 20.458], [5.812, 3.236, 18.708], [4.799, 7.014, 22.552], [10.102, 5.262, 24.502], [4.799, 3.514, 22.554], [2.079, 3.516, 22.741], [10.102, 8.759, 24.505], [8.243, 1.485, 17.423], [0.746, 8.757, 20.941], [5.656, 8.775, 20.851], [0.652, 0.206, 18.641], [7.197, 8.662, 19.207], [3.588, 5.016, 19.985], [7.328, 7.018, 22.753], [7.415, 4.911, 12.789], [6.743, 8.027, 14.769], [6.794, 3.119, 12.825], [9.115, 4.844, 13.902], [8.702, 8.942, 20.526], [5.017, 7.976, 15.576], [3.155, 3.684, 14.827], [9.523, 0.22, 16.193], [4.936, 4.707, 16.474], [3.393, 10.438, 18.98], [1.367, 0.953, 13.058], [6.319, 6.24, 13.725], [3.814, 6.224, 14.774], [2.525, 6.65, 16.479], [10.156, 5.356, 16.706], [6.71, 0.877, 13.479], [3.111, 7.488, 19.285], [4.158, 3.112, 16.13], [3.503, 9.924, 12.898], [6.931, 5.251, 18.01], [0.478, 7.291, 18.635], [9.36, 4.192, 15.569], [2.33, 10.371, 15.362], [0.178, 8.68, 16.297], [5.851, 7.186, 18.792], [7.848, 6.891, 16.083], [1.953, 5.452, 18.381], [2.353, 8.858, 17.362], [8.428, 9.114, 17.713]]}, "structure_after_r2SCAN": {"cell_angstrom": [10.5, 10.5, 30.0], "elements": "Si O Si Si Si O O O O Si O O Si O O O O O Si O O Si O O Si Si O Si O Si O O O O Si O O Si O Si O O O Si Si O Si Si Si O Si O O O Si O O O O O O O O Si O O O O O Si O O Hf O Hf O O O O O O Hf O O O Hf Hf O Hf O O Hf Hf Hf O O Hf O Hf O O Hf Hf Hf O Hf O O O Hf O O Hf Hf Hf O O O O O O Hf O O Hf O O O O O O O O O O Hf O O Hf Hf O O O O O Nd O O O O Nd O O Nd O Mo O Nd O Mo O O O O Nd Nd O", "tags": "00001001110001000001110011011001110110111000011011000011100110111100100022121212221221212222211121112112212222112212212112211122222111111211111111111111111111111111111", "positions_angstrom": [[8.664, 9.329, 6.43], [10.185, 8.838, 6.37], [7.684, 6.596, 6.284], [7.259, 2.282, 8.709], [8.832, 7.136, 10.854], [2.057, 10.131, 6.352], [5.978, 1.662, 7.916], [2.916, 2.476, 17.055], [4.094, 7.414, 12.142], [2.794, 2.369, 9.287], [9.453, 3.037, 5.437], [3.985, 9.291, 7.827], [4.941, 5.082, 6.457], [9.975, 10.106, 9.957], [10.035, 4.465, 7.686], [1.264, 8.725, 8.415], [8.048, 9.364, 7.95], [1.68, 3.224, 8.483], [7.469, 8.053, 8.75], [5.896, 9.217, 12.876], [3.638, 7.207, 9.585], [2.022, 10.205, 13.684], [6.226, 5.941, 5.94], [8.746, 0.332, 5.82], [5.282, 4.35, 9.352], [3.994, 6.356, 10.898], [8.416, 2.32, 7.594], [9.098, 0.753, 10.793], [4.155, 3.222, 9.524], [5.539, 1.998, 6.37], [4.389, 0.881, 6.1], [1.07, 6.263, 12.591], [9.906, 7.425, 9.646], [7.86, 1.35, 9.881], [3.386, 0.126, 7.141], [2.298, 1.925, 10.746], [0.634, 4.971, 10.168], [2.026, 5.938, 6.304], [8.565, 0.277, 12.2], [4.51, 9.051, 12.096], [6.765, 3.706, 9.315], [6.88, 1.986, 5.447], [7.811, 8.13, 5.682], [4.512, 8.522, 9.128], [0.859, 4.606, 8.6], [10.181, 1.969, 11.004], [1.076, 2.072, 11.802], [1.22, 8.806, 6.794], [1.36, 4.992, 11.612], [2.962, 5.209, 11.36], [9.922, 4.499, 6.057], [8.8, 5.603, 5.661], [1.813, 5.718, 7.905], [5.887, 7.891, 8.609], [0.622, 7.829, 12.366], [1.141, 3.606, 12.392], [5.335, 5.395, 10.647], [4.932, 5.23, 8.06], [3.539, 5.602, 5.838], [1.29, 8.43, 11.001], [9.503, 7.73, 12.223], [0.9, 5.006, 5.54], [4.61, 9.411, 10.497], [0.341, 8.759, 9.722], [7.64, 8.121, 10.354], [8.318, 5.645, 10.948], [4.967, 3.49, 6.146], [1.839, 7.519, 6.051], [1.167, 8.812, 13.478], [8.409, 1.913, 6.023], [7.998, 6.759, 7.898], [3.024, 1.074, 8.384], [5.973, 4.753, 22.253], [7.085, 3.003, 21.963], [7.135, 1.405, 18.083], [9.806, -0.499, 21.765], [8.274, 6.365, 18.422], [7.415, 1.254, 23.777], [7.589, 3.598, 15.522], [4.606, 1.251, 23.729], [9.805, 2.996, 21.761], [3.309, -0.5, 23.352], [7.812, 9.333, 14.78], [1.837, -0.5, 21.96], [7.086, -0.494, 21.963], [9.789, 6.671, 19.712], [0.721, 1.25, 22.242], [8.155, 3.266, 18.521], [0.723, 8.251, 22.245], [2.164, 8.252, 23.775], [2.164, 1.253, 23.768], [8.561, 3.001, 23.35], [0.723, 4.749, 22.243], [9.76, 2.813, 19.567], [0.58, 1.106, 20.092], [9.96, 2.281, 14.855], [5.974, 8.255, 22.251], [6.15, -0.485, 18.25], [9.354, 7.099, 16.595], [0.106, 4.764, 19.978], [4.557, -0.496, 21.769], [4.382, 6.375, 19.607], [1.88, 1.141, 18.382], [8.56, -0.497, 23.352], [7.417, 4.752, 23.779], [4.611, -0.289, 19.598], [9.858, 1.252, 23.721], [4.607, 4.752, 23.728], [1.835, 6.501, 21.961], [5.97, 1.254, 22.252], [8.625, 0.96, 19.397], [5.801, 4.716, 20.097], [3.309, 6.5, 23.353], [3.307, 3.001, 23.352], [9.816, 9.838, 19.527], [9.804, 6.5, 21.761], [4.607, 8.25, 23.725], [0.571, 2.761, 18.098], [2.164, 4.75, 23.774], [5.14, 1.522, 15.213], [5.857, 1.307, 20.105], [8.563, 6.501, 23.353], [7.417, 8.257, 23.778], [3.317, 1.477, 19.761], [4.635, 3.052, 19.66], [5.535, 2.72, 17.836], [4.556, 6.501, 21.768], [9.859, 4.749, 23.718], [4.556, 3.001, 21.77], [1.836, 3.002, 21.956], [9.859, 8.246, 23.721], [7.875, 1.056, 16.377], [0.498, 8.27, 20.161], [5.474, 8.298, 20.111], [0.521, -0.284, 17.851], [7.027, 8.171, 18.61], [3.381, 4.53, 19.232], [7.085, 6.504, 21.968], [7.189, 4.715, 12.333], [6.544, 7.8, 14.475], [6.676, 2.917, 12.612], [8.971, 4.609, 13.355], [8.384, 8.346, 20.073], [4.733, 7.782, 15.158], [3.233, 3.347, 14.41], [9.744, -0.142, 15.773], [4.935, 4.505, 15.948], [3.217, 10.014, 18.202], [1.259, 0.942, 12.931], [6.215, 6.038, 13.401], [3.775, 5.847, 14.359], [2.361, 6.131, 15.955], [9.985, 5.005, 16.11], [6.955, 0.78, 13.691], [2.872, 7.07, 18.688], [4.171, 2.848, 15.785], [3.412, 9.953, 12.856], [6.792, 4.832, 17.447], [0.317, 6.804, 17.979], [9.204, 3.846, 14.959], [2.005, 10.396, 15.262], [0.078, 8.215, 15.672], [5.654, 6.73, 18.113], [7.521, 6.641, 15.842], [1.66, 4.94, 17.764], [2.21, 8.331, 16.799], [8.738, 8.875, 17.596]]}, "notes_on_the_results": {"known_limit": "Where our DFT code holds a lanthanide's 4f shell in the core, it uses pslibrary's PAW files with an added f projector. That projector was set by agreement with VASP, so a repeat in VASP isn't wholly independent. "}, "run_times": ["melt and quench of 2 cells with the learned potential PET-MAD, 64 runs (167 atoms): 3,159 to 6,174 s each on 4 vCPUs (AMD EPYC).", "r²SCAN relaxation in our DFT code, 128 runs (167 atoms): 173 to 892 s each on 16 vCPUs (AMD EPYC, Intel Xeon).", "HSE06 single point in our DFT code, 4 runs (167 atoms): 528 to 905 s each on 16 vCPUs (AMD EPYC)."]}